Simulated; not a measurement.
{"formula": "NaBa4U3O12", "space_group": "Im-3m", "property": "orbital make-up of the electronic states", "method": {"name": "r²SCAN+U (U = 1 eV on uranium), with Löwdin's projections of the states", "program": "dft", "known_error": "We haven't tested it with a U on an f shell, and without a U another choice of orbitals often changes a share by 10 to 60% of itself, and typically moves a centre by 0.1 eV, or by 0.3 for an early metal's d and 0.7 for a metal's p."}, "notes": ["The DFT code projects the states on free atoms' orbitals, made orthogonal by Löwdin's method, and our own script averages over energy, so counts and shares are approximate.", "A shell's centre is the mean energy of the middle 80% of its filled states, over all its element's atoms, and its marks are the means around their 10% and 90% points. Its count includes its share of the bonds, so a formally empty shell has one too.", "What a shell has below the lowest energy that is counted, as in the 2s bands of N, O and F, is left out, so its count can be short.", "Energies are from the valence-band top, and states are counted down to −12 eV, or −17 for Ba 5p. A shell may have gaps between its marks, so its centre is a mean and needn't be a level. Weight in a distant band can pull a mark far out, and the centre too.", "The U lowers the filled states of the shell that it acts on and raises the empty ones, so these figures depend on its size.", "In reality the 5f states of U are much changed by spin–orbit coupling and by correlation, which are left out, so their figures are only a rough guide.", "The shares of the highest filled and the lowest empty state are means over any states that are degenerate with them. Those within 0.3 eV can differ, since a flatter band nearby can outweigh that state.", "The rest of the states lies in shells that aren't named, such as most elements' outer s, or in no orbital, as between the atoms. Most metals' empty p shells aren't projected on, so their neighbours' counts and shares take in part of that weight.", "The empty d shell of Ba is projected on for the shares, and not for the counts.", "The d shells of Ba and U are wide enough to take in part of the neighbours' states, so their weight in the filled states can be too high.", "These states are calculated without spin–orbit coupling, which would split Ba 5p.", "The remaining notes are on the crystal's structure and ground state.", "The ground state's moments on uranium are the spins alone, without the orbital moments that spin–orbit coupling brings. The real moments on uranium, and their order, may be quite different, or they may vanish.", "In our tests on UO₂, CeO₂ and CeF₃, the gap in r²SCAN+U was about 1 to 3 eV too narrow (against the measured gaps in Chen and Kaltsoyannis, J. Phys. Chem. C 126, 11426, 2022; Lukens et al., Chemical Science, 2023; and Itoh et al., Journal of Luminescence, 2009).", "With spin–orbit coupling a gap in r²SCAN+U is usually too narrow, so it needn't be nearer the real one than the gap without.", "r²SCAN+U can choose the wrong magnetic order, or give one to a crystal that really has none."], "caution": "The crystal's structure or ground state is in some doubt; see the notes after the results.", "values": {"filled_shells": {"Ba 5p": {"electrons_per_atom": 5.9, "centre_eV": -12.97, "lower_mark_eV": -13.1, "upper_mark_eV": -12.8}, "U 6d": {"electrons_per_atom": 1.7, "centre_eV": -4.31, "lower_mark_eV": -5.1, "upper_mark_eV": -3.2}, "U 5f": {"electrons_per_atom": 2.7, "centre_eV": -1.71, "lower_mark_eV": -3.7, "upper_mark_eV": 0.0}, "O 2p": {"electrons_per_atom": 4.8, "centre_eV": -3.22, "lower_mark_eV": -4.6, "upper_mark_eV": -1.9}}, "shares_within_0.3_eV_of_the_valence_band_top_percent": {"U 5f": 99, "Ba 5d": 1}, "shares_within_0.3_eV_of_the_conduction_band_bottom_percent": {"U 5f": 90, "O 2p": 4, "Ba 5d": 3, "U 6d": 1, "the rest": 2}, "shares_of_the_highest_filled_state_percent": {"U 5f": 99, "Ba 5d": 1}, "shares_of_the_lowest_empty_state_percent": {"U 5f": 96, "O 2p": 1, "the rest": 3}}, "structure": {"cell": {"a": 8.776}, "sites": [["Na", "2a", 0, 0, 0], ["Ba", "8c", 0.25, 0.25, 0.25], ["U", "6b", 0, 0.5, 0.5], ["O", "12d", 0.25, 0, 0.5], ["O", "12e", 0.2697, 0, 0]], "relaxed_in": "r²SCAN+U (U = 1 eV on uranium)", "starting_structure": "a calculated one from the Alexandria database"}, "ground_state": {"method": "r²SCAN+U", "program": "dft", "energy_above_hull_meV_per_atom": 0, "magnetic_order": "antiferromagnetic"}, "notes_on_the_results": {"notes": ["The highest energy at which Ba 5p holds most of the states is −12.71 eV, and the next band begins 7.20 eV above that.", "The remaining notes are on the crystal's structure and ground state.", "The electrons with a U may settle in several states, and this is the lowest that a search found in this cell.", "The ground state's band edges weren't searched for again with spin–orbit coupling, so its gap with that may be too wide."]}, "run_times": {"this_property": ["r²SCAN+U single point with density of states, 2 runs (40 atoms, 3×3×3 k-mesh, 7×7×7 k-mesh for the density of states, spin-polarised): 59 s to 3.1 min each on 16 vCPUs.", "Of these, the runs added for the analysis of the shells (methods run: r²SCAN+U) used 50 vCPU-minutes.", "Of these, the runs added for the analysis of the band edges (methods run: r²SCAN+U) used 16 vCPU-minutes.", "A calculation may also rest on runs that weren't added for it."]}}